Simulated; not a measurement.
{"formula": "Ag2BiSbSe4", "space_group": "Imma", "property": "point defect", "of": {"defect": "Co on Sb's site"}, "method": {"name": "r²SCAN supercell at one k-point, searched from several starting structures in PBEsol, corrected for its size, and set against HSE06's band edges", "program": "VASP 6.6.1, with our DFT code for the band edges and the permittivity, and pydefect 0.10.1 for the correction", "known_error": "Twenty-nine levels of Ti to Cu, nearly all in tetrahedral semiconductors, were 0.2 eV from measured ones on average, but both in gaps of over 3.5 eV were 0.8 too high; formation energies were 0.5 eV off for Schottky and Frenkel pairs, nearly all in halides, and a like calculation of neutral oxygen vacancies was 0.8 eV off."}, "notes": ["Charges from +2 to −4 were calculated, in a supercell of 64 atoms whose images lie 11.6 Å apart. There, at one mean-value k-point, away from Γ, VASP relaxed 43 defect structures with PBEsol, and then, with r²SCAN, the best at each charge that the defect held. A relaxation stops, often at its first step in the second functional, once it is predicted to gain under 4 meV more in the first or 8 meV in the second, and that gain is counted. One that runs out of steps may have up to 50 meV left. The size correction (after Kumagai and Oba) uses a static permittivity of 80 to over 200 by axis.", "Where Co has a partly filled d or f shell, its levels are less sure, since r²SCAN misplaces such a shell.", "An electron that might trap itself beside it wasn't sought. Only the nearest neighbours are listed, so longer bonds may be left out.", "The remaining notes are on the crystal's structure and ground state.", "r²SCAN puts Cu's and Ag's filled d levels too high, so such a compound's gap is typically 0.6 to 1.1 eV too narrow, and can close."], "caution": "Some of these results are doubtful; see the notes after them.", "values": {"host_band_gap_eV": 0.66, "stable_charges": [0, -1], "further_charges_may_be_stable": true, "transition_levels": [{"charges": "0/-1", "above_valence_band_eV": null, "below_conduction_band_eV": null}], "formation_energy_with_fermi_level_at_valence_band_top_eV": {"0": null, "-1": 0.76, "-2": 1.56, "-3": 2.47, "-4": 3.35}, "formation_energy_with_fermi_level_in_mid_gap_eV": 0.43, "growth_for_these_energies": {"favours_the_defect": "most", "chemical_potentials_from_elements_at_0_K_eV": {"Co": -0.36, "Sb": -0.28}, "in_equilibrium_with": ["the phases into which the crystal would decompose, in its place", "solid AgSbSe₂ (structure by analogy)", "solid Co₃Se₄ from the Materials Project", "solid CoSe₂ from the Materials Project", "solid Ag₅SbSe₄ (structure by analogy)"]}, "unpaired_electrons": {"-1": 3}}, "structure": {"cell": {"a": 8.181, "b": 8.224, "c": 11.604}, "sites": [["Ag", "4a", 0, 0, 0], ["Ag", "4c", 0.25, 0.25, 0.25], ["Bi", "4b", 0, 0, 0.5], ["Sb", "4d", 0.25, 0.25, 0.75], ["Se", "8h", 0, 0.0015, 0.246], ["Se", "8i", 0.2419, 0.25, 0.0007]], "relaxed_in": "r²SCAN", "starting_structure": "a calculated one from the Alexandria database"}, "ground_state": {"method": "r²SCAN", "program": "our DFT code", "energy_above_hull_meV_per_atom": 18, "magnetic_order": "none"}, "notes_on_the_results": {"notes": ["Aligned by the mean electrostatic potential, HSE06's valence-band top lies 0.22 eV below r²SCAN's, and its conduction-band bottom 0.07 eV above r²SCAN's, whose gap is 0.37 eV with the supercell's settings. These values leave out spin–orbit coupling, which narrows the ground state's gap by 0.08 eV. Unless it is said below, a deep level stays put while those edges move, so its depth changes by that edge's shift.", "The level (0/−1) isn't given: a further hole may well be held like the one before it, but this method can't show how deeply. It isn't known whether the defect can turn positive.", "At a charge of −1, with three unpaired electrons and 88% of the atoms' spin on one Co, it has 5 Se at 2.57 to 2.68 Å, where Sb had 6 Se at 2.91 Å (of which 1 Se is now 3.36 Å away), and lies 0.3 Å off the site.", "At a charge of −4 it or the atoms near it can rearrange, but the best such structure that was found misses being stable by 0.62 eV where it comes nearest: it has 2 Se at 2.29 to 2.34 Å and 1 Sb at 2.33 Å, where Sb had 6 Se at 2.91 Å (of which 4 Se are now 3.53 to 4.95 Å away), and lies 2.1 Å off the site.", "These energies put the crystal 18 meV per atom above its competing phases of other formulas, which is within the functional's error, so it is taken as level with them, which narrows the chemical potentials' range or fixes them.", "These further numbers aren't settled. By r²SCAN's own states, at +2, +1, 0, −1, −2, −3 and −4, (0/−1) lies 0.04 eV inside the valence band.", "These numbers aren't settled, and are only for information. With the Fermi level at the valence-band top, the formation energy came out at 0.76 eV or less at a charge of 0. A bound isn't a run's energy, but that of the next charge with a weakly bound carrier added."]}, "run_times": {"this_property": ["Our DFT code, HSE06 single point with band energies (16 atoms, 48 k-points, bands at 9 k-points): 6.2 min on 16 vCPUs (Intel Xeon).", "Our DFT code, HSE06 single point (16 atoms, 48 k-points): 3.6 min on 16 vCPUs (Intel Xeon).", "Our DFT code, r²SCAN single point with band energies (16 atoms, 48 k-points, bands at 4 k-points): 32 s on 4 vCPUs (Intel Xeon).", "Our DFT code, r²SCAN DFPT Γ-point phonons, permittivity and Born charges with their ground state (16 atoms, 72 k-points, 7×7×7 k-mesh for the density and further k-points of its own for the field's response): 9.0 min on 16 vCPUs (Intel Xeon).", "Our DFT code, r²SCAN DFPT Γ-point phonons with their ground state (16 atoms, 6×6×6 k-mesh): 6.0 min on 16 vCPUs (Intel Xeon).", "pydefect, finite-size charge corrections, 47 runs: 2 to 5 s each on 4 vCPUs, summing to 2.0 min.", "Its runs, timed or not, include those on the perfect crystal, and any on an element, but not those behind its hull of competing phases."]}}